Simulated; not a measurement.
{"formula": "SrMg2Zn2In2", "space_group": "R-3m", "property": "electric field gradients and quadrupole couplings", "method": {"name": "r²SCAN", "program": "dft", "known_error": "In our tests on 74 crystals, 83 quadrupole couplings of various elements lay typically 10% from the measured ones, and within 25% four times in five, though small ones can be far off."}, "notes": ["The gradients are for atoms at rest. Vzz is the tensor's principal value of largest size. A coupling is the size of eQVzz/h, for the isotope's tabulated quadrupole moment Q (Stone, IAEA, INDC(NDS)-0833, 2021).", "Spin–orbit coupling is left out, which can move the gradients at and beside In. In our tests it moved some heavy elements' by next to nothing, and Bi's in Bi₂Se₃ by over half."], "caution": "Some of these results are doubtful; see the notes after them.", "structure": {"cell": {"a": 4.628, "c": 27.377}, "sites": [["Sr", "3a", 0, 0, 0], ["Mg", "6c", 0, 0, 0.1362], ["Zn", "6c", 0, 0, 0.4193], ["In", "6c", 0, 0, 0.2489]], "relaxed_in": "r²SCAN", "starting_structure": "a calculated one from the Alexandria database"}, "values": {"sites": {"Sr": {"Vzz_1e21_V_per_m2": -0.44, "asymmetry": 0.0, "isotope": "87Sr", "quadrupole_coupling_size_MHz": 3.21, "highest_NQR_line_MHz": 0.535}, "Mg": {"Vzz_1e21_V_per_m2": -0.05, "asymmetry": 0.0, "isotope": "25Mg", "quadrupole_coupling_size_MHz": 0.22, "highest_NQR_line_MHz": 0.066}, "Zn": {"Vzz_1e21_V_per_m2": 7.22, "asymmetry": 0.0, "isotope": "67Zn", "quadrupole_coupling_size_MHz": 21.3, "highest_NQR_line_MHz": 6.39}, "In": {"Vzz_1e21_V_per_m2": 1.26, "asymmetry": 0.0, "Vzz_axis": "along c", "isotope": "115In", "quadrupole_coupling_size_MHz": 23.5, "highest_NQR_line_MHz": 3.92}}}, "ground_state": {"method": "r²SCAN", "program": "dft", "energy_above_hull_meV_per_atom": 66, "magnetic_order": "none"}, "notes_on_the_results": {"notes": ["By Löwdin's projections, In's p orbital along the axis of Vzz holds 1.27 electrons, and the two across it 1.17 each on average. These counts move charge from anions to cations, so they compare only between sites with like neighbours, and to about 0.03 electron. In our tests an imbalance of under 0.2 electron followed the gradient poorly.", "At Sr, Mg and Zn, a coarser mesh of k-points may change the gradient by up to a quarter, or by 0.04 × 10²¹ V/m² where it is small."]}, "run_times": {"this_property": ["r²SCAN single point with electric field gradients (7 atoms, 2,700 k-points): 12 s on 16 vCPUs (AMD EPYC).", "r²SCAN single point with electric field gradients (7 atoms, 1,323 k-points): 18 s on 4 vCPUs (AMD EPYC).", "r²SCAN single point (7 atoms, 578 k-points): 17 s on 4 vCPUs (AMD EPYC).", "Together these used 5.5 vCPU-minutes."]}}